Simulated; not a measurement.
{"property": "capture of carriers at a defect's level", "host": "zinc-blende GaAs", "formula": "GaAs", "space_group": "F-43m", "defect": "a vacancy of As", "symbol": "v_As", "level": "(+3/+2)", "series": ["Capture at the levels of v_As in zinc-blende GaAs", "Capture at the (+3/+2) level of v_As in zinc-blende GaAs, alone and with a neighbouring defect", "Capture at the (+3/+2) level of defects on a site of As in zinc-blende GaAs", "Capture at the (+3/+2) level of a vacancy on an anion's site, in several hosts"], "method": "Every value is calculated by DFT, and not measured, in our plane-wave PAW DFT code. Each is under its method's name: the screened hybrid HSE06; DD-r²SCAN, which is r²SCAN with a share of 1/ε∞ = 0.086 of unscreened exact exchange; the middle-range hybrid HISS; or plain r²SCAN, whose gap is too narrow. The cell has 216 sites, on r²SCAN's lattice, with one mean-value k-point and smooth cutoffs centred on 300 eV (HSE06 and HISS) and 360 eV (DD-r²SCAN and r²SCAN). The defect's runs and the band edges take large frozen cores for As. Each charge's start came from a search of many sites, shapes and spins in r²SCAN and HSE06, on an earlier build. HSE06 relaxed those starts. To find two states that a downhill path joins, one charge's structure is then given the other charge and relaxed. Each method relaxed both states at those spins, and followed each along the line through the minima, with closed shells kept unpolarised. Lower electronic states were searched for at both minima's structures, and not at the other points. The points take a looser SCF tolerance than the default, which moved a test's energy by under 0.2 meV. Where the carrier leaves its orbital on the defect, the difference of the two curves is extended as a straight line. Levels have Kumagai and Oba's correction (Phys. Rev. B 89, 195205), and count from that method's own band edges. The ions beyond the cell are added, as a second vibration that a point charge displaces, to the relaxation energies, Huang–Rhys factors, light, barriers and cross-sections. Cross-sections follow Alkauskas, Yan and Van de Walle (Phys. Rev. B 90, 075202), on each method's anharmonic curves. All take HSE06's electron–phonon coupling with the bands within 26 meV of the edge, uncorrected for the cell's charge, and a point charge's Sommerfeld factor at HSE06's harmonic mean mass. That analysis is by our own code. There is no spin–orbit coupling, dispersion term, vibrational entropy or narrowing of the gap by vibrations.", "lab_check": {"result": "This kind missed most of the marks that were set before it was compared with measurements. Only its levels passed. The figures are HSE06's, mostly for Si, Ge and GaN, and no gate oxide or silicon nitride was checked.", "levels": "Passed in HSE06 and DD-r²SCAN, and missed in the other two. 55 of 57 were found, and missed by 0.13 eV on average (10% of the gap), and by up to 0.67. DD-r²SCAN's missed by 0.13, HISS's by 0.18 and r²SCAN's by 0.28. Differences within a host missed by 0.14 eV, which is 90% of their mean size, though those over 0.2 eV had the right sign in 93% of pairs. The only three in oxides (Ga₂O₃ and ZnO) were all about 0.4 eV too shallow (34 to 71% of their depth). HSE06's gaps of GaN and AlN are 8% too narrow, and the other hybrids' 5 to 16% too wide. Oxides' gaps may be further off.", "relaxation_energies": "Missed. 20 were too large by 0.17 eV on average (53% of the measured mean), as an offset and not a factor, and the other hybrids' were larger still. In GaN about 0.07 eV of that comes from how the measured ones are defined. Changes within a host were good to 28%, and those over 0.1 eV had the right sign in 96% of pairs. Ten phonon energies were 37% too low, largely as they leave out the ions beyond the cell.", "light": "Missed. All 16 energies were too low, by 0.45 eV on average (17%; DD-r²SCAN's missed by 12% and HISS's by 11%) and by up to 1.3 in ZnO, though changes over 0.2 eV within a host all had the right sign. Ten widths in GaN were within 11% on average, but their order was unreliable.", "cross_sections": "Missed badly. 30 of 44 got a value. The 16 that release under three times their relaxation energy were off by a median factor of 10, and by up to 10⁵. The other 14 were off by a median factor of about 6,000, and by up to 10¹⁰ or more, nearly all too low, as were all 7 at attractive centres.", "barriers": "Missed. The cross-sections' own had a value for only 11, which missed by 0.02 eV on average, or as much as their size. Of the 16 classical barriers on the curves, 8 were under 0.1 eV, and the rest were 0.12 to 2.3 eV. So a high barrier or a small cross-section here doesn't show that the real capture is slow."}, "known_error": "A random sample, of 69 levels of 25 defects, was repeated in HSE06 in a cell about twice as large, at one k-point. In gaps over 2 eV the levels moved by 0.3% of the gap on average, the relaxation energies by 1.5% of their mean and the barriers by 5% of theirs. In narrower gaps those were 1.3%, 7% and 27%, the last mostly in a few cases. Cross-sections typically moved under twofold, but at worst by over 10⁵ (in Ge). By the later, fuller set of those repeats, about one in nine distances between the minima, and one in seven Huang–Rhys factors, moved by 10% or more. Searching 26 crossings in all coordinates changed their barriers by about 20% of their mean, and lowered 5 by over 0.1 eV. In a small cell, VASP's HSE06 repeated 172 sums of the two relaxation energies to 0.3% of their mean in the wider gaps, and to 0.5% in the narrower. In one more it ended in another electronic state, and was 55% higher. A barrier that rests on an extended curve is rough. Searching 61 defects again, with three times the random moves, found a lower state at 7 of their 183 stable charges (4%).", "definitions": "Q is the mass-weighted distance along the straight line from the higher charge's minimum (x = 0) to the lower's (x = 1). A charge's relaxation energy is its energy at the other's structure above its own minimum. Its phonon energy is from the cell's curvature along Q about that minimum, and its Huang–Rhys factor counts the phonons in its relaxation. A barrier on the curves is the least classical energy at which the two states meet, with the carrier at its band's edge. Tunnelling or a crossing off the line can make a real activation energy far lower, and a repulsive centre's field adds to it. Marcus's is (released − λ)²/4λ, for the mean relaxation energy λ, where the two are within twofold. A capture is inverted if it releases more than the final charge's relaxation energy. Light's energies are vertical ones, between the level and that band's edge. They're given where they lie in the gap and both charges keep the carrier on the defect, and don't show that it glows. A width is at half height, for a Gaussian. It takes one vibration along the line for all those in the cell, and so is narrower than they would give wherever soft and stiff ones both take part. A cross-section is for direct capture by many phonons alone, into one final structure, and is the coefficient over √(3kT/m), with the density-of-states mass. It leaves out capture through excited or hydrogen-like states, other vibrations, Auger capture and light, so a real one can be far larger. The carrier is taken to be in its band, though many oxides trap holes by themselves. A host's atom between the sites, with an empty site beside it, has sometimes just swung aside by about 1 Å, with its bonds whole. A small v is a vacancy.", "notes_with_values_in_HSE06_unless_they_name_another_method": ["Some of these results are doubtful; see the notes after them."], "band_gap_eV": {"HSE06": 1.35, "DD-r²SCAN": 1.35, "HISS": 1.72, "r²SCAN": 0.96}, "level_above_valence_band_eV": {"HSE06": 0.23, "DD-r²SCAN": 0.19, "HISS": 0.43, "r²SCAN": -0.04}, "distance_between_the_minima_u½Å": {"HSE06": 4.94, "DD-r²SCAN": 4.77, "HISS": 4.39, "r²SCAN": 4.87}, "longest_move_of_an_atom_Å": {"HSE06": 0.31, "DD-r²SCAN": 0.3, "HISS": 0.27, "r²SCAN": 0.31}, "part_of_each_relaxation_energy_from_ions_beyond_the_cell_eV": 0.01, "states": [{"charge": 3, "net_spin_μB": 0, "structure_in_HSE06": "A 4-fold site of As is empty.", "relaxation_energy_eV": {"HSE06": 0.45, "DD-r²SCAN": 0.42, "HISS": 0.42, "r²SCAN": 0.4}, "phonon_energy_meV": {"HSE06": 12, "DD-r²SCAN": 12, "HISS": 13, "r²SCAN": 12}, "Huang_Rhys_factor": {"HSE06": 35.0, "DD-r²SCAN": 33.0, "HISS": 31.0, "r²SCAN": 33.0}}, {"charge": 2, "net_spin_μB": 1, "structure_in_HSE06": "A 4-fold site of As is empty.", "relaxation_energy_eV": {"HSE06": 0.34, "DD-r²SCAN": 0.33, "HISS": 0.31, "r²SCAN": 0.32}, "phonon_energy_meV": {"HSE06": 11, "DD-r²SCAN": 11, "HISS": 12, "r²SCAN": 11}, "Huang_Rhys_factor": {"HSE06": 29.0, "DD-r²SCAN": 28.0, "HISS": 25.0, "r²SCAN": 28.0}}], "electron_capture": {"reaction": "v_As(+3) + e⁻ → v_As(+2)", "centre": "attractive", "energy_released_eV": {"HSE06": 1.12, "DD-r²SCAN": 1.16, "HISS": 1.29, "r²SCAN": 1.0}, "barrier_on_the_curves_eV": {"HSE06": "not found, as the level stops moving", "DD-r²SCAN": "not found, as the level stops moving", "HISS": "not found, as the level stops moving", "r²SCAN": "not found, as the level stops moving"}, "Marcus's_barrier_eV": {"HSE06": 0.34, "DD-r²SCAN": 0.4, "HISS": 0.57, "r²SCAN": 0.28}, "emitted_light_eV": {"HSE06": 0.78, "DD-r²SCAN": 0.83, "HISS": 0.97, "r²SCAN": 0.67}, "its_width_at_0_K_eV": {"HSE06": 0.13, "DD-r²SCAN": 0.13, "HISS": 0.13, "r²SCAN": 0.13}, "absorbed_light_that_frees_the_carrier_eV": {"HISS": 1.71}, "no_cross_section": "The curves give none."}, "hole_capture": {"reaction": "v_As(+2) + h⁺ → v_As(+3)", "centre": "repulsive", "energy_released_eV": {"HSE06": 0.23, "DD-r²SCAN": 0.19, "HISS": 0.43, "r²SCAN": -0.04}, "barrier_on_the_curves_eV": {"HSE06": 0.02, "DD-r²SCAN": 0.03, "HISS": 0.0, "r²SCAN": 0.11}, "Marcus's_barrier_eV": {"HSE06": 0.02, "DD-r²SCAN": 0.02, "HISS": 0.0, "r²SCAN": 0.11}, "absorbed_light_that_frees_the_carrier_eV": {"HSE06": 0.57, "DD-r²SCAN": 0.52, "HISS": 0.74, "r²SCAN": 0.28}, "doubts_on_the_cross_section": "With the coupling at v_As(+2) instead, HSE06 gives 8.9e-17 cm².", "direct_multiphonon_cross_section_at_300_K_cm²": {"HSE06": 1.2e-18, "DD-r²SCAN": 8.1e-19, "HISS": 3.8e-18, "r²SCAN": 1.2e-20}, "its_range_among_the_hybrids_in_decades": 0.7, "in_HSE06": {"coupling_eV_per_u½Å": 0.0012, "coupling_taken_at": "v_As(+3)", "Sommerfeld_factor_at_300_K": 0.019, "coefficient_at_300_K_cm³_per_s": 1.8e-11, "cross_section_cm²": {"150 K": 2.4e-19, "450 K": 2e-18}, "its_activation_energy_near_300_K_eV": 0.04}}, "agreement_between_methods": {"the_level_lies": {"in the gap's lower half": "HSE06, DD-r²SCAN and HISS", "outside the gap": "r²SCAN"}, "the_electron's_capture_is": {"inverted": "HSE06, DD-r²SCAN, HISS and r²SCAN"}, "the_hole's_capture_is": {"not inverted": "HSE06, DD-r²SCAN and r²SCAN", "inverted": "HISS"}, "range_of_λ_among_the_hybrids_as_percent_of_its_mean": 6}, "atoms_in_HSE06": {"orbital_that_takes_the_carrier": "By Löwdin's projections at x = 0.5 and one k-point, which can make like atoms differ, it has 18% on Ga1 (mostly p), 18% on Ga2 (mostly p), 18% on Ga3 (mostly p) and 13% on Ga4 (mostly p), and 6% on the half of the atoms that is furthest from the defect.", "bonds_and_near_distances_that_change_most_Å_from_+3_to_+2": ["Ga2–Ga1 4.891 → 4.389", "Ga1–Ga3 4.891 → 4.395", "Ga2–Ga3 4.891 → 4.397", "Ga2–As6 2.392 → 2.416", "Ga1–As2 2.392 → 2.416", "Ga1–As3 2.392 → 2.416", "Ga2–As4 2.392 → 2.416", "As5–Ga3 2.392 → 2.415", "As1–Ga3 2.392 → 2.415"], "shortest_distances_between_a_vacancy's_neighbours_Å": ["Ga–Ga 4.89 → 4.39 (4.01 in the perfect crystal)", "Ga–Ga 4.89 → 4.40 (4.01 in the perfect crystal)", "Ga–Ga 4.89 → 4.40 (4.01 in the perfect crystal)", "Ga–Ga 4.89 → 4.50 (4.01 in the perfect crystal)", "Ga–Ga 4.89 → 4.50 (4.01 in the perfect crystal)", "Ga–Ga 4.90 → 4.51 (4.01 in the perfect crystal)"], "columns": "atom | place at x = 0, in Å from the defect's middle | move to x = 1, in Å | moments at x = 0 and 1, in μB | Bader charges likewise", "nearest_atoms": ["Ga1 | 1.73 1.73 -1.73 | -0.18 -0.17 0.17 | 0.00 0.17 | 0.75 0.65", "Ga2 | -1.73 -1.73 -1.73 | 0.17 0.18 0.17 | 0.00 0.17 | 0.75 0.65", "Ga3 | -1.73 1.73 1.73 | 0.17 -0.17 -0.18 | 0.00 0.16 | 0.75 0.66", "Ga4 | 1.73 -1.73 1.73 | -0.11 0.11 -0.11 | 0.00 0.10 | 0.76 0.71", "As1 | -2.87 -0.04 2.87 | 0.02 0.01 -0.03 | 0.00 0.02 | -0.80 -0.79", "As2 | 2.87 2.87 0.04 | -0.03 -0.03 -0.01 | 0.00 0.02 | -0.80 -0.79", "As3 | 2.87 -0.04 -2.87 | -0.03 0.01 0.03 | 0.00 0.02 | -0.80 -0.79", "As4 | 0.04 -2.87 -2.87 | -0.01 0.03 0.02 | 0.00 0.02 | -0.80 -0.79", "As5 | 0.04 2.87 2.87 | -0.01 -0.02 -0.03 | 0.00 0.02 | -0.80 -0.79", "As6 | -2.87 -2.87 0.04 | 0.03 0.03 -0.01 | 0.00 0.02 | -0.80 -0.79"]}, "curves_in_HSE06": {"columns": "x | Q in u½Å | the cell's energy in eV above its own minimum, of v_As(+3) | of v_As(+2). Brackets mark a point that the curve leaves out, as one charge's electrons are changing their state there or before it, and a dash one that wasn't obtained.", "points": ["-2.39 | -11.81 | 2.597 | –", "-1.76 | -8.68 | 1.401 | –", "-1.15 | -5.70 | 0.602 | (1.144)", "-0.56 | -2.78 | 0.142 | (0.685)", "0.00 | 0.00 | 0.000 | 0.322", "0.25 | 1.23 | 0.028 | 0.190", "0.50 | 2.47 | 0.110 | 0.087", "0.75 | 3.70 | 0.246 | 0.022", "1.00 | 4.94 | 0.431 | 0.000", "1.63 | 8.03 | (1.060) | 0.149", "2.26 | 11.14 | (1.176) | (0.381)", "3.24 | 15.99 | – | (0.860)", "4.22 | 20.85 | – | (2.273)"]}, "host_crystal": {"primitive_cell_Å": ["2.8340 -2.8341 0.0000", "-2.8340 0.0000 -2.8340", "2.8340 2.8341 0.0000"], "supercell_matrix": [[3, 6, 3], [3, 0, 3], [3, 0, -3]], "nearest_image_Å": 17, "means_over_directions_in_r²SCAN": {"optical_permittivity": 11.67, "static_permittivity": 13.6, "mean_longitudinal_optical_phonon_meV": 36}, "masses_of_one_band_and_valley_in_HSE06": {"electron": {"density_of_states": 0.061, "harmonic_mean": 0.061}, "hole": {"density_of_states": 0.58, "harmonic_mean": 0.13}}}, "notes_on_the_results": {"notes_with_values_in_HSE06_unless_they_name_another_method": ["v_As(+2) is never the lowest charge (a negative U), by at least 0.17 eV: +3 and +1 are equal at 0.06 eV from the valence band's edge.", "In HSE06, DD-r²SCAN, HISS and r²SCAN the level stops moving along the line before it reaches the conduction band. An excited state, which an extended curve may follow, or other motions could still take it there, so this doesn't show that electrons are captured slowly.", "In r²SCAN the level lies outside the gap, so one of the two charges would give up its carrier to a band.", "In this host bonds that should be equal can come out slightly unequal. "]}, "run_times": ["HSE06 relaxation and search for lower electronic states in our DFT code, 3 runs (215 atoms): 26 to 32 s each on one H200.", "HSE06 in our DFT code: both charges' relaxations, the points of both curves, and the searches for lower electronic states (215 atoms): 197 s on one H200.", "HSE06 relaxation of the perfect supercell, and band edges in the primitive cell, in our DFT code (216 atoms): 13 s on one H200.", "HSE06 electron–phonon couplings with the band edges in our DFT code (215 atoms): 156 s on one H200.", "DD-r²SCAN in our DFT code: both charges' relaxations, the points of both curves, and the searches for lower electronic states (215 atoms): 261 s on one H200.", "DD-r²SCAN relaxation of the perfect supercell, and band edges in the primitive cell, in our DFT code (216 atoms): 17 s on one H100.", "HISS in our DFT code: both charges' relaxations, the points of both curves, and the searches for lower electronic states (215 atoms): 229 s on one H200.", "HISS relaxation of the perfect supercell, and band edges in the primitive cell, in our DFT code (216 atoms): 24 s on one H100.", "r²SCAN in our DFT code: both charges' relaxations, the points of both curves, and the searches for lower electronic states (215 atoms): 932 s on 32 vCPUs (AMD EPYC).", "r²SCAN relaxation of the perfect supercell, and band edges in the primitive cell, in our DFT code (216 atoms): 34 s on 32 vCPUs (AMD EPYC)."]}